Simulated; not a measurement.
{"formula": "Cu2ZnSiS4", "space_group": "Pc", "property": "point defect", "of": {"defect": "Zn on Cu's site", "site": ["Cu", "2a", 0.2458, 0.329, 0.7508]}, "method": {"name": "HSE06 supercell at one k-point, with the atoms held where r²SCAN left them after a search in PBEsol, and corrected for its size", "program": "VASP 6.6.1, with our DFT code for the band gap and the permittivities, and pydefect 0.10.1 for the correction", "known_error": "This sort of defect wasn't checked systematically, but donors' levels deeper than 0.1 eV were 0.3 eV from measured ones on average, and anion vacancies' 0.5 eV."}, "notes": ["Only the nearest neighbours are listed, so longer bonds may be left out.", "The remaining notes are on the crystal's structure and ground state.", "r²SCAN puts Cu's and Ag's filled d levels too high, so such a compound's gap is typically 0.6 to 1.1 eV too narrow, and can close."], "caution": "Some of these results are doubtful; see the notes after them.", "values": {"host_band_gap_eV": 3.05, "stable_charges": [1, -1], "transition_levels": [{"charges": "+1/-1", "above_valence_band_eV": 2.6, "below_conduction_band_eV": 0.45}]}, "structure": {"cell": {"a": 6.112, "b": 6.368, "c": 9.575, "beta": 129.64}, "sites": [["Cu", "2a", 0, 0.1542, 0], ["Cu", "2a", 0.2458, 0.329, 0.7508], ["Zn", "2a", 0.747, 0.3254, 0.2467], ["Si", "2a", 0.5033, 0.1732, 0.499], ["S", "2a", 0.1566, 0.175, 0.5034], ["S", "2a", 0.3762, 0.3297, 0.2586], ["S", "2a", 0.6209, 0.1424, 0.9947], ["S", "2a", 0.8625, 0.3263, 0.7397]], "relaxed_in": "r²SCAN", "starting_structure": "a calculated one from the Materials Project"}, "ground_state": {"method": "r²SCAN", "program": "our DFT code", "energy_above_hull_meV_per_atom": 0, "magnetic_order": "none"}, "notes_on_the_results": {"notes": ["Charges from +1 to −3 were calculated, in a supercell of 64 atoms whose images lie 11.5 Å apart. There, at one mean-value k-point, away from Γ, VASP relaxed 19 defect structures with PBEsol, and then, with r²SCAN, the best at each charge that the defect held. A relaxation stops, often at its first step in the second functional, once it is predicted to gain under 4 meV more in the first or 8 meV in the second, and that gain is counted. One that runs out of steps may have up to 50 meV left. The size correction (after Kumagai and Oba) uses a static permittivity of 8.5 to 9.0 by axis. Of two sites it is on the one that is lowest at a charge of +1, by 0.01 eV in PBEsol. Its other charges were started only there, and on another site its levels may differ.", "VASP then ran HSE06 on four of the defect's structures and on the perfect cell, with the atoms held. Those are the states that were stable in r²SCAN or might become so, and the hybrid hasn't tested any other charge. The valence-band top is the perfect cell's highest level, moved by r²SCAN's step from its k-point to the true top, and the gap of 3.1 eV is HSE06's by our DFT code.", "As the Fermi level rises through the gap, the defect's charge goes from +1 to −1. (+1/−1) lies 2.60 eV above the valence-band top and 0.45 eV below the conduction-band bottom. It takes more than one electron at once (negative U), and there the charge 0 lies 0.31 eV higher.", "Counting from the valence-band top, the study from r²SCAN's energies, in the same gap, has (+1/−1) at 2.55 eV.", "At a charge of +1, it has 4 S at 2.33 to 2.35 Å, where Cu had 4 S at 2.29 Å. At a charge of −1, it has 3 S at 2.34 to 2.48 Å, 1 Si at 2.40 Å and 1 Zn at 2.79 Å, where Cu had 4 S at 2.29 Å (of which 1 S is now 3.30 Å away), and lies 1.1 Å off the site.", "HSE06 often makes so wide a gap too narrow, by a few tenths of an eV or, in the widest, by over 2 eV, so levels may lie further from one edge or both than is given, and one just inside the true gap may be missed."]}, "run_times": {"this_property": ["Our DFT code, r²SCAN single point (16 atoms, 36 k-points): 18 s on 4 vCPUs (Intel Xeon Platinum 8488C).", "Our DFT code, HSE06 single point with band energies (16 atoms, 36 k-points, bands at 3 k-points): 1.7 min on 16 vCPUs (AMD EPYC).", "Our DFT code, r²SCAN single point with band energies (16 atoms, 64 k-points, bands at 4 k-points): 24 s on 4 vCPUs (AMD EPYC).", "Our DFT code, r²SCAN DFPT Γ-point phonons, permittivity and Born charges with their ground state (16 atoms, 54 k-points, further k-points of its own for the field's response): 7.7 min on 4 vCPUs (Intel Xeon Platinum 8259CL).", "pydefect, finite-size charge corrections, 29 runs: 2 to 3 s each on 4 vCPUs, summing to 63 s.", "Its runs, timed or not, include those on the perfect crystal, and the semilocal search for the defect's structures."]}}